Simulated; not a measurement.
{"formula": "Th2CmO6", "space_group": "P-3m1", "property": "magnetic ground state among collinear orders", "method": {"name": "r²SCAN", "program": "dft", "known_error": "On compounds of Ce, Yb and the actinides in our tests, it told rightly whether a magnet has a net moment or is an antiferromagnet in 29 of 41, and gave moments to 30 of 43 that have no magnetic order."}, "notes": ["The moments are spins alone, and a site's is that within a sphere whose radius is about 0.4 of its atom's shortest bond.", "A label such as O2 counts that element's sites, in the structure's order.", "The values with spin–orbit coupling rest on a further run, with no atom moved and the spins started along c. All the others leave it out.", "The polarisation is averaged over about 0.1 eV.", "Nearly all the compounds of Cm from which the hull is built are copies of like elements' compounds, so a missing competing phase is likelier than usual.", "A partly filled 5f shell has several states in r²SCAN, and a calculation can end in one that is up to 0.1 eV per atom above the lowest, with another gap and another ranking of the magnetic orders.", "The moments on curium are the spins alone, without the orbital moment, which opposes the spin and is usually as large or larger. The real moments on curium, and their order, may be quite different, or they may vanish.", "r²SCAN can choose the wrong magnetic order in a metal."], "caution": "Some of these results are doubtful; see the notes after them.", "values": {"magnetic_order": "ferromagnetic", "kind_of_order_is_decided_in_this_method": false, "net_moment_μB_per_formula_unit": 6.0, "magnetisation_T": 0.55, "site_moments_μB": {"Cm": 5.93, "O2": -0.17}, "spin_polarisation_at_fermi_level_percent": 100, "whole_band_gap_of_the_insulating_spin_eV": 3.75, "with_spin_orbit": {"sizes_of_spin_moments_μB": {"Cm": 5.67, "O": {"from": 0.0, "to": 0.13}}, "net_spin_moment_μB_per_formula_unit": 5.82}, "without_it_on_the_same_k_points": {"sizes_of_spin_moments_μB": {"Cm": 5.94, "O": {"from": 0.0, "to": 0.17}}, "net_spin_moment_μB_per_formula_unit": 6.0}, "list_of_orders": [{"order": "parallel spins", "energy_meV_per_magnetic_atom": 0}, {"order": "spins opposed in none of the Cm–Cm pairs at 3.92 Å, none at 6.79 Å and all at 9.60 Å", "energy_meV_per_magnetic_atom": 0.2}, {"order": "spins opposed in 1/3 of the Cm–Cm pairs at 3.92 Å, 2/3 at 6.79 Å and none at 9.60 Å", "energy_meV_per_magnetic_atom": 26}, {"order": "spins opposed in 2/3 of the Cm–Cm pairs at 3.92 Å, 2/3 at 6.79 Å and none at 9.60 Å", "energy_meV_per_magnetic_atom": 26}]}, "structure": {"cell": {"a": 3.922, "c": 9.597}, "sites": [["Th", "2d", "1/3", "2/3", 0.3296], ["Cm", "1a", 0, 0, 0], ["O", "2c", 0, 0, 0.2448], ["O", "2d", "1/3", "2/3", 0.0769], ["O", "2d", "1/3", "2/3", 0.5847]], "relaxed_in": "r²SCAN", "starting_structure": "a guess, made by putting other elements into another crystal's structure, with its cell estimated from like compounds, by learned potentials and a fit to DFT's volumes"}, "ground_state": {"method": "r²SCAN", "program": "dft", "energy_above_hull_meV_per_atom": 16}, "notes_on_the_results": {"notes": ["By their coarse meshes of k-points, the list's energies can be several meV off.", "The magnetic order is undecided, since the lowest states are too close to rank with confidence. One of them has opposed spins and no net moment, and the values are for another.", "This is the lowest state found from six collinear starts. The list's distances and energies, per Cm, are from rougher runs with fewer k-points, on the structure relaxed from parallel spins. With the full k-points, and relaxed only where that promised a gain, the best other state lies 0.1 meV per Cm higher. The list leaves out further states, from +27 up.", "It is a half-metal, with its gap in the minority spin. r²SCAN puts the filled 5f levels of curium too high and the empty ones too low, which can close a gap, and then makes its magnetic order and spin polarisation unreliable. Such salts are usually insulators, so the real crystal may well have a gap."]}}